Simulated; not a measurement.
{"formula": "PdPtAl", "space_group": "P6_3/mmc", "property": "Bader charges", "method": {"name": "r²SCAN, with Bader's analysis of the density", "program": "our DFT code", "known_error": "In our tests on over 100 crystals, our DFT code's and VASP's mean charges of an element differed by 0.01 e in the median, and by about 0.3 e at most, in perchlorates, where our DFT code's match a calculation with all the electrons."}, "notes": ["A Bader charge is not an oxidation state: in a salt it's usually smaller, and in an alloy it also counts how the atoms share the space.", "Our own script averages the atoms' charges, and gives any maximum of the density on a bond between two like atoms of a non-metal or metalloid to those atoms.", "Electrons between the atoms, as in an electride, count as an atom's unless the density has a maximum there.", "The values leave out spin–orbit coupling."], "caution": "The crystal's structure or ground state is in some doubt; see the notes after the results.", "values": {"mean_charges_e": {"Pd": -1.08, "Pt": -0.94, "Al": 2.02}, "mean_basin_volumes_Å3": {"Pd": 18.4, "Pt": 19.4, "Al": 5.7}}, "structure": {"cell": {"a": 4.274, "c": 5.503}, "sites": [["Pd", "2c", "1/3", "2/3", 0.25], ["Pt", "2a", 0, 0, 0], ["Al", "2d", "1/3", "2/3", 0.75]], "relaxed_in": "r²SCAN", "starting_structure": "a calculated one from the Alexandria database"}, "ground_state": {"method": "r²SCAN", "program": "our DFT code", "energy_above_hull_meV_per_atom": 91, "magnetic_order": "none"}, "notes_on_the_results": {"notes": ["The remaining notes are on the crystal's structure and ground state.", "The crystal lies 91 meV per atom above another structure of this formula, one from our own calculations in space group Pnma."]}, "run_times": {"this_property": ["Our DFT code, r²SCAN single point with Bader charges (6 atoms, 1,296 k-points): 21 s on 4 vCPUs (Intel Xeon)."]}}